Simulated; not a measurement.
{"formula": "Mn4Pd7Pt", "space_group": "P-1", "property": "Bader charges", "method": {"name": "r²SCAN, with Bader's analysis of the density", "program": "our DFT code", "known_error": "In our tests on over 100 crystals, our DFT code's and VASP's mean charges of an element differed by 0.01 e in the median, and by about 0.3 e at most, in perchlorates, where our DFT code's match a calculation with all the electrons."}, "notes": ["Sites are numbered by element in the order of the structure's list, and are given only where an element's atoms differ by 0.05 e or more.", "A Bader charge is not an oxidation state: in a salt it's usually smaller, and in an alloy it also counts how the atoms share the space.", "Our own script averages the atoms' charges, and gives any maximum of the density on a bond between two like atoms of a non-metal or metalloid to those atoms.", "Electrons between the atoms, as in an electride, count as an atom's unless the density has a maximum there.", "The values leave out spin–orbit coupling.", "The remaining notes are on the crystal's structure and ground state.", "r²SCAN can give a metal moments that are too large, or that the real one lacks, and can choose the wrong order.", "r²SCAN's large moments on Mn made several metals' volumes over 5% too large in our tests."], "structure": {"cell": {"a": 5.5, "b": 6.123, "c": 6.194, "alpha": 72.74, "beta": 64.37, "gamma": 77.85}, "sites": [["Mn", "2i", 0.0901, 0.3231, 0.183], ["Mn", "2i", 0.3395, 0.3208, 0.657], ["Pd", "1a", 0, 0, 0], ["Pd", "2i", 0.1715, 0.6615, 0.3349], ["Pd", "2i", 0.2506, 0.0019, 0.4994], ["Pd", "2i", 0.3956, 0.6539, 0.8369], ["Pt", "1d", 0.5, 0, 0]], "relaxed_in": "r²SCAN", "starting_structure": "a calculated one from the Alexandria database"}, "values": {"mean_charges_e": {"Mn": 0.87, "Pd": -0.4, "Pt": -0.69}, "charges_of_unlike_sites_e": {"Pd1": -0.32, "Pd2": -0.42, "Pd3": -0.36, "Pd4": -0.46}, "mean_basin_volumes_Å3": {"Mn": 11.3, "Pd": 16.4, "Pt": 18.8}}, "ground_state": {"method": "r²SCAN", "program": "our DFT code", "energy_above_hull_meV_per_atom": 53, "magnetic_order": "antiferromagnetic"}, "run_times": {"this_property": ["Our DFT code, r²SCAN single point with Bader charges (12 atoms, 560 k-points, spin-polarised): 7.7 min on 16 vCPUs (Intel Xeon)."]}}